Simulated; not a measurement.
{"formula": "BP", "space_group": "F-43m", "property": "a dopant's or impurity's charge states, levels and formation energy", "of": {"defect": "interstitial Ar"}, "series": ["Guests between the atoms in BP (F-43m)", "Ar between the atoms in different crystals"], "results": {"r²SCAN": {"method": {"name": "r²SCAN supercell at one k-point, searched from several starting structures in PBEsol, corrected for its size, and set against HSE06's band edges, with the energies of the states that are stable or nearly so from a larger supercell of 128 atoms at four k-points", "program": "VASP 6.6.1 for the supercells and the alignment of the band edges, and our DFT code for the host's permittivities, gap in HSE06 and competing phases, with our own scripts for the search, the relaxations and the size correction", "known_error": "As it's run here, against 10 measured levels of interstitials (all in Si or Ge), this method was 0.08 eV off on average, or 7% of the gap (18% at worst), where guessing mid-gap is 27% off. Any that it didn't find in the gap (2) count as at its edge. That passed our mark. The tests of the method as it's run here weren't blind: the calculation, and our rules for which values count, were refined after results on those cases had been seen, though nothing was fitted to them. Formation energies were checked only for 8 interstitial 3d metals in Si, and were 0.43 eV (16%) from measured ones on average, and mostly too low.", "formation_energies": "They are VASP's, all lowered by 0.01 eV, which is our DFT code's difference from it on single points at a charge of 0, each with its own elements. That is because VASP's PAW files here are lighter."}, "values": {"host_band_gap_in_HSE06_eV": 1.96, "stable_charges": [1, 0], "transition_levels": [{"charges": "+1/0", "above_valence_band_eV": 0.86, "below_conduction_band_eV": 1.1}], "formation_energy_with_fermi_level_at_valence_band_top_eV": {"+2": 11.79, "+1": 11.76, "0": 12.62}, "formation_energy_with_fermi_level_in_mid_gap_eV": 12.62, "growth_for_these_energies": {"favours_the_defect": "most", "chemical_potentials_from_elements_at_0_K_eV": {"Ar": 0.0}, "in_equilibrium_with": ["elemental Ar"]}, "unpaired_electrons": {"+1": 1, "0": 0}}, "bader_charges": {"method": "Bader's partition of r²SCAN's density in our DFT code, on VASP's structures and spins, in units of e. They are usually much smaller than formal charges.", "by_the_cell's_charge": {"+1": {"guest": -0.19, "nearest_neighbours": [{"element": "B", "count": 1, "mean_charge": 0.57, "in_the_perfect_crystal": 0.68}, {"element": "P", "count": 1, "mean_charge": -0.48, "in_the_perfect_crystal": -0.68}]}, "0": {"guest": -0.12, "nearest_neighbours": [{"element": "B", "count": 1, "mean_charge": 0.47, "in_the_perfect_crystal": 0.68}]}}}, "second_code": {"method": "Our DFT code repeated the stable states in r²SCAN as single points on VASP's structures and spins, with its own PAW files and its own energies of the elements. It then searched each for a lower electronic state, with the spin free and the atoms held. The structures, the band edges, any change in a larger supercell and any hydrogen-like estimate are taken from the first calculation, so those aren't checked.", "levels_above_valence_band": {"(+1/0)": {"VASP_eV": 0.86, "dft_eV": 0.84, "difference_as_percent_of_the_gap": -1.0}}, "formation_energy_from_the_elements_in_mid_gap": {"VASP_eV": 12.63, "dft_eV": 12.62, "difference_as_percent": -0.1}, "search_by_charge": {"+1": "It found no state more than 0.05 eV lower.", "0": "It found no state more than 0.05 eV lower."}}, "g0w0": {"method": "Our DFT code ran G₀W₀ from r²SCAN, without spin–orbit coupling, on the host's own cell, with a k-mesh of 5×5×5, and on the defect's closed shells, with the supercell's 54 sites and one k-point. A closed shell's quasiparticle gives the level with the atoms held, and our own code corrects that for the cell's size, taking its charge as a point. VASP's energy of the relaxation that follows is added where an electron leaves, and subtracted where one arrives. A level that takes several electrons at once is the mean of its steps. These levels weren't converged in the cell's size or checked against measurements, and a d or f level can depend strongly on the functional from which G₀W₀ starts.", "host's_gap_eV": 2.15, "levels": {"(+1/0)": {"r²SCAN's_level_as_percent_of_HSE06's_gap": 44, "G₀W₀'s_level_above_its_valence_band_eV": 0.81, "as_percent_of_its_gap": 38, "steps": [{"from_charge": 0, "to_charge": 1, "G₀W₀'s_level_with_the_atoms_held_eV": 0.41, "r²SCAN's_relaxation_energy_eV": 0.2, "doubt": "Relaxed from its copy nearest the initial structure, the final state lies 0.73 eV higher in this supercell, so the relaxation energy is unsure by at least that difference.", "change_in_a_larger_supercell_eV": 0.2}]}}}}, "HSE06": {"method": {"name": "HSE06 supercell at one k-point, with the atoms relaxed from where r²SCAN left them after a search in PBEsol, and corrected for its size, with r²SCAN's changes of energy in a larger supercell of 128 atoms at four k-points", "program": "Our DFT code, after the semilocal runs in VASP 6.6.1, with our own scripts for the search, the relaxations and the size correction", "known_error": "As it's run here, against 9 measured levels of interstitials (all in Si or Ge), this method was 0.13 eV off on average, or 12% of the gap (28% at worst), where guessing mid-gap is 26% off. Any that it didn't find in the gap (2) count as at its edge. That missed our pass mark, since it lacked over a fifth of the levels. It gave no value for 1 more. The tests of the method as it's run here weren't blind: the calculation, and our rules for which values count, were refined after results on those cases had been seen, though nothing was fitted to them."}, "values": {"host_band_gap_eV": 1.96, "stable_charges": [1, 0], "transition_levels": [{"charges": "+1/0", "above_valence_band_eV": 0.72, "below_conduction_band_eV": 1.25}]}}, "DD-RSH-CAM": {"method": {"name": "DD-RSH-CAM supercell at one k-point, with the atoms relaxed from where r²SCAN left them after a search in PBEsol, and corrected for its size, with r²SCAN's changes of energy in a larger supercell of 128 atoms at four k-points", "program": "Our DFT code, after the semilocal runs in VASP 6.6.1, with our own scripts for the search, the relaxations and the size correction", "known_error": "As it's run here, against 9 measured levels of interstitials (all in Si or Ge), this method was 0.23 eV off on average, or 20% of the gap (54% at worst), and mostly too high, where guessing mid-gap is 26% off. Any that it didn't find in the gap (2) count as at its edge. That missed our pass mark, since it lacked over a fifth of the levels. It gave no value for 1 more. The tests of the method as it's run here weren't blind: the calculation, and our rules for which values count, were refined after results on those cases had been seen, though nothing was fitted to them."}, "values": {"host_band_gap_eV": 1.95, "stable_charges": [1, 0], "transition_levels": [{"charges": "+1/0", "above_valence_band_eV": 0.73, "below_conduction_band_eV": 1.22}]}}}, "agreement": "The functionals r²SCAN, HSE06 and DD-RSH-CAM agree that this defect can turn positive (a donor level), and that it is stable at a charge of +1 and 0. A level counts here however deep it is, and needn't dope the crystal. The one level that can be compared is (+1/0): r²SCAN, HSE06 and DD-RSH-CAM put it 44%, 37% and 37% of the way up their gaps, and differ by 7% of the gap. These results aren't independent: the hybrids start from r²SCAN's structures and spins, or from each other's, and try no other charge, and r²SCAN takes HSE06's band edges.", "formation_energy_from_the_elements_in_mid_gap": {"about": "The guest comes from its element at 0 K, and any atom that it replaces returns to its own, so no compound limits their chemical potentials. The Fermi level is in the middle of HSE06's gap, and each method has its own lowest charge there. The elements have r²SCAN's structures and magnetic orders in each method, but for weak moments and moves worth under 0.05 eV, and any change that r²SCAN found in a larger supercell is added in each. Unless it's noted otherwise, the r²SCAN and rev-vdW-DF2 values are VASP's, shifted by our DFT code's difference from it on single points in r²SCAN. The HSE06 value comes from the same code and supercells as its levels, with no dispersion forces. The rev-vdW-DF2 value comes from single points in VASP on r²SCAN's structures and spins, at each charge within 0.5 eV of the lowest in r²SCAN. HSE06's and rev-vdW-DF2's formation energies haven't been checked against measurements.", "r²SCAN": {"program": "VASP, shifted towards our DFT code", "charge": 0, "energy_eV": 12.62}, "HSE06": {"program": "our DFT code", "charge": 0, "energy_eV": 12.54, "by_charge_with_fermi_level_at_valence_band_top_eV": {"+1": 11.82, "0": 12.54}}, "rev-vdW-DF2": {"program": "VASP, shifted towards our DFT code", "charge": 0, "energy_eV": 11.8}, "agreement": {"on_the_sign": "they agree", "spread_eV": 0.82, "spread_as_percent_of_the_mean_size": 7}}, "explaining_quantities": {"about": "These are for the first supercell, and the charges that came out stable, except those whose energy is only an estimate. Each functional relaxes from the last one's structure, and stops once it's predicted to gain under 8 meV more (16 in r²SCAN, after its first step), so distances may be a few hundredths of an Å off its own minimum, or still the last one's. One k-point can split bonds that should be equal, by as much as 6% for a soft centre in a narrow gap, and so a splitting of that size doesn't show a real distortion. A guest's move off its site may be false too. Orbitals are Kohn–Sham ones at the supercell's one k-point, which misses the band edges, and count from that functional's own valence-band top with no correction for the cell's charge, so they aren't transition levels. The nearest atoms needn't all be bonded.", "host_band_edges_on_r²SCAN's_structure_with_the_mean_potentials_aligned": {"r²SCAN": {"valence_band_top_eV": 0.0, "conduction_band_bottom_eV": 1.44}, "HSE06": {"valence_band_top_eV": -0.38, "conduction_band_bottom_eV": 1.58}}, "host_static_permittivity_in_r²SCAN_principal_values": [8.8, 8.8, 8.8], "r²SCAN": {"moments_and_shares": "within VASP's atomic spheres", "by_charge": {"+1": {"nearest_atoms_Å": {"B": [1.8, 2.33], "P": [2.16, 2.52]}, "largest_move_of_a_host_atom_Å": 1.09, "the_cell's_moment_μB": 1, "moment_on_the_guest_μB": 0.04, "highest_filled_orbital": {"eV": 0.11, "percent_on_the_guest": 7}, "lowest_empty_orbital": {"eV": 1.18, "percent_on_the_guest": 6}}, "0": {"nearest_atoms_Å": {"B": [1.91, 2.66], "P": [2.45, 2.52]}, "largest_move_of_a_host_atom_Å": 1.05, "the_cell's_moment_μB": 0, "highest_filled_orbital": {"eV": 0.29, "percent_on_the_guest": 5}, "lowest_empty_orbital": {"eV": 2.08, "percent_on_the_guest": 2}}}}, "HSE06": {"moments_and_shares": "Hirshfeld's and Voronoi's, in our DFT code", "by_charge": {"+1": {"nearest_atoms_Å": {"B": [1.8, 2.33], "P": [2.13, 2.53]}, "largest_move_of_a_host_atom_Å": 1.06, "the_cell's_moment_μB": 1, "moment_on_the_guest_μB": 0.05, "highest_filled_orbital": {"eV": 0.25, "percent_on_the_guest": 4}, "lowest_empty_orbital": {"eV": 1.7, "percent_on_the_guest": 4}}, "0": {"nearest_atoms_Å": {"B": [1.9, 2.66], "P": [2.46, 2.5]}, "largest_move_of_a_host_atom_Å": 1.04, "the_cell's_moment_μB": 0, "highest_filled_orbital": {"eV": 0.32, "percent_on_the_guest": 4}, "lowest_empty_orbital": {"eV": 2.62, "percent_on_the_guest": 1}}}}, "DD-RSH-CAM": {"moments_and_shares": "Hirshfeld's and Voronoi's, in our DFT code", "by_charge": {"+1": {"nearest_atoms_Å": {"B": [1.81, 2.32], "P": [2.13, 2.53]}, "largest_move_of_a_host_atom_Å": 1.06, "the_cell's_moment_μB": 1, "moment_on_the_guest_μB": 0.05, "highest_filled_orbital": {"eV": 0.24, "percent_on_the_guest": 4}, "lowest_empty_orbital": {"eV": 1.72, "percent_on_the_guest": 4}}, "0": {"nearest_atoms_Å": {"B": [1.9, 2.66], "P": [2.46, 2.5]}, "largest_move_of_a_host_atom_Å": 1.04, "the_cell's_moment_μB": 0, "highest_filled_orbital": {"eV": 0.3, "percent_on_the_guest": 4}, "lowest_empty_orbital": {"eV": 2.61, "percent_on_the_guest": 1}}}}}, "structure": {"host": {"relaxed_in": "r²SCAN", "relaxed_by": "our DFT code", "cell": {"a": 4.536}, "sites": [["B", "4a", 0, 0, 0], ["P", "4c", 0.25, 0.25, 0.25]], "starting_structure": "a measured one from the Crystallography Open Database"}, "defect_in_r²SCAN": {"supercell_vectors_Å": [[-6.804, 0.0, 6.804], [0.0, 6.804, 6.804], [-6.804, 6.804, 0.0]], "the_16_nearest_atoms_from_the_guest_by_charge_Å": {"+1": [["B", 1.2, 1.25, -0.49], ["P", -0.98, -0.91, 1.7], ["B", -1.67, -1.62, -0.05], ["P", 2.1, -0.24, -1.37], ["P", -0.29, 2.14, -1.36], ["B", 0.75, -1.51, 2.26], ["B", 0.79, -1.4, -2.34], ["B", -1.55, 0.82, 2.24], ["P", -0.36, -2.58, -1.21], ["B", -1.45, 0.84, -2.33], ["P", -2.63, -0.31, -1.21], ["P", 1.95, 2.0, 1.06], ["P", 1.88, -2.55, 1.02], ["B", 3.05, -1.4, -0.08], ["P", -2.59, 1.94, 1.02], ["B", -1.45, 3.1, -0.09]], "0": [["B", -1.75, 0.55, 0.5], ["P", 0.41, -1.69, -1.73], ["P", 0.43, 1.78, 1.72], ["B", 1.24, -2.35, -0.09], ["B", 1.29, 0.08, 2.33], ["B", 1.23, -0.05, -2.38], ["B", 1.28, 2.38, 0.04], ["P", 2.33, -1.12, 1.08], ["B", -1.44, 1.73, 1.7], ["P", -2.32, -1.12, 1.15], ["P", 2.32, 1.12, -1.17], ["P", -2.3, 1.2, -1.19], ["B", -1.04, -2.21, 2.21], ["B", -1.04, 2.26, -2.26], ["B", 3.48, 0.0, -0.04], ["P", 0.09, -1.08, 3.35]]}}}, "notes": {"on all the methods": ["Where this defect is positive, the Ar atom itself probably stays neutral, and the carriers lie mostly on the host's atoms, so those levels aren't Ar's own. It wasn't tested whether the same distortion would hold them without the Ar, and no barrier to it was calculated.", "Charges from +2 to −2 were calculated, in a supercell of 54 atoms whose images lie 9.6 Å apart. There, at one mean-value k-point, away from Γ, VASP relaxed 102 defect structures with PBEsol, and then, with r²SCAN, the best at each charge that the defect held. A relaxation stops, often at its first step in the second functional, once it is predicted to gain under 4 meV more in the first or 8 meV in the second (16 after its first step), and that gain is counted. One that runs out of steps may have up to 50 meV left. The size correction (after Kumagai and Oba) uses a static permittivity of 8.8. Of the structures in PBEsol, 72 began from random places, at charges of +2, +1 and 0. An earlier best structure at each such charge was also relaxed further in PBEsol, towards a tolerance of 0.2 meV. Where PBEsol left other forms near the best there, the lowest few were relaxed in r²SCAN too. Last, two in PBEsol began from the best structure of a nearby charge. That stage, with its finds carried to nearby charges, lowered the first supercell's own state by 0.78 eV at +2, 0.62 eV at +1 and 0.89 eV at 0. Since the first supercell's size can decide between close structures, one more of them, at a charge of +1, was relaxed in r²SCAN in a larger one too. No clearly lower state came of that.", "Only its likeliest places and some random ones were calculated, so a lower one may have been missed.", "A guest that takes a host atom's site, and leaves that atom between the others, can count as this defect too, but the search often misses such forms. The values aren't compared with those of the two as separate defects, which may cost less.", "Only the nearest neighbours are listed, so longer bonds may be left out.", "Every value leaves out spin–orbit coupling, which in r²SCAN hardly changes the host's gap.", "The host was relaxed with its symmetry kept. On a coarser k-mesh that both codes took, VASP's gap with the supercell's PAW files differs from our DFT code's in HSE06 by −0.009 eV (−0.5%), and in DD-RSH-CAM by +0.012 eV (+0.6%).", "DD-RSH-CAM's share of exact exchange comes from the electronic permittivity in r²SCAN, and wasn't made self-consistent. Fitted to the screening in the random-phase approximation on r²SCAN's bands, its inverse range is 1.42 Å⁻¹.", "The search can still miss a lower structure. In 91 settled defects of a random sample, twelve further random starting structures at each charge that they held lowered the least energy at some Fermi level by over 0.1 eV in 11, in r²SCAN's first supercell. The median of those falls was 0.4 eV (17% of the gap), and the largest 1.9 eV. Counting unstable charges too, 27 of 424 states fell by over 0.1 eV. This record's search had one more round than was tested there, and how often that still misses a structure wasn't measured.", "To scale any error here, 0.1 eV is 5.1% of this crystal's gap in HSE06. The tests and other runs of ours that the methods' notes cite mostly used earlier builds of the programs."], "on r²SCAN": ["Aligned by the mean electrostatic potential, HSE06's valence-band top lies 0.38 eV below r²SCAN's, and its conduction-band bottom 0.14 eV above r²SCAN's, whose gap is 1.44 eV with the supercell's settings. Unless it is said below, a deep level stays put while those edges move, so its depth changes by that edge's shift.", "With r²SCAN, VASP also relaxed the states that are stable or nearly so in a larger supercell, of 128 atoms whose images lie 12.8 Å apart, and corrected them likewise. That changed their energies by +0.34 eV at +2, −0.20 eV at +1 and 0.00 eV at 0. In that cell they and the perfect crystal were last relaxed with four k-points in place of one, which by itself changed their energies by up to 0.19 eV. The results include those changes, while the structures and the relaxation that follows a capture are the first cell's. Any other charge takes the change of the nearest one that was repeated. Counting from the valence-band top, the first cell alone gave (+2/+1) at 0.51 eV; (+1/0) at 0.65 eV. A still larger cell might move (+1/0) by up to as much again, either way.", "At a charge of 0, it has 1 B at 1.91 Å, and 2 B atoms have moved 0.8 to 1.0 Å off their sites, and two P have formed a bond of 2.29 Å. At a charge of +1, with one unpaired electron and 39% of the atoms' spin on one P, it has 1 B at 1.80 Å and 1 P at 2.16 Å, and one P atom has moved 1.1 Å away from it, and two P have formed a bond of 2.42 Å.", "At a charge of +2 it or the atoms near it can rearrange, but the best such structure that was found misses being stable by 0.03 eV where it comes nearest: it has 1 B at 1.83 Å and 1 P at 2.14 Å, and one P atom has moved 0.9 Å away from it, and two P have formed a bond of 2.27 Å.", "At a charge of +1 the defect can capture an electron from the conduction-band bottom, which frees 1.10 eV. Its luminescence isn't settled, since in one parabola the forces would account for under half of the relaxation within the cell (as where a bond forms or breaks, or more rarely where one k-point sets the two states' unlike orientations apart in energy). The atoms then move, by 8.2 amu^½ Å in mass-weighted distance. Any error in HSE06's gap passes into these energies. The two charges' structures weren't found in matching places and orientations, and copies that are alike in the crystal can differ in energy in this supercell at its one k-point. So the final state was relaxed again from its copy nearest the initial structure, and ended 0.11 eV higher.", "With the Fermi level at the valence-band top, the formation energy is 18.12 eV at a charge of −1 and 20.85 eV at −2. By these runs those charges are never stable, and in a larger cell the defect may not keep them.", "The size correction reaches 1.6 eV in the first supercell, so the energy at a charge of +2 is less sure.", "The chemical potentials rest on energies at 0 K in r²SCAN, by our DFT code, of the elements, the host and any competing phases, each relaxed within its symmetry and searched for lower magnetic states in small cells. Those phases were picked from lists of known and predicted crystals by earlier calculations and learned potentials' estimates, so one may have been missed. Unmeasured cells that seem to be only the host with a little of the guest weren't counted."], "on HSE06": ["Our DFT code then relaxed the perfect cell and five of the defect's structures in HSE06, on the same lattice. The perfect cell's atoms hardly moved. The valence-band top is the perfect cell's highest level, moved by HSE06's step from its k-point to the true top, and the gap of 2.0 eV is HSE06's by our DFT code.", "At each structure's end our DFT code searched for a lower electronic state, with the net spin free. The atoms were held in that search, so it can miss a state that is lower only once they have moved. For the states that count it found none more than 0.03 eV lower.", "With r²SCAN, VASP also relaxed the states that are stable or nearly so in a larger supercell, of 128 atoms whose images lie 12.8 Å apart, and corrected them likewise. That changed their energies by +0.34 eV at +2, −0.20 eV at +1 and 0.00 eV at 0. In that cell they and the perfect crystal were last relaxed with four k-points in place of one, which by itself changed their energies by up to 0.19 eV. HSE06 wasn't run in that cell, and its energies at those charges are given the same changes. A still larger cell might move a level by up to as much again, either way. Any other charge takes the change of the nearest one that was repeated.", "As the Fermi level rises through the gap, the defect's charge goes from +1 to 0. (+1/0) lies 0.72 eV above the valence-band top and 1.25 eV below the conduction-band bottom. No negative state was found to be stable in the gap.", "Counting from the valence-band top, the study from r²SCAN's energies, in the same gap, has (+1/0) at 0.86 eV.", "At a charge of 0, it has 1 B at 1.90 Å, and 2 B atoms have moved 0.8 to 1.0 Å off their sites, and two P have formed a bond of 2.29 Å. At a charge of +1, with one unpaired electron and 33% of the atoms' spin on one P, it has 1 B at 1.80 Å and 1 P at 2.13 Å, and one P atom has moved 1.1 Å away from it, and two P have formed a bond of 2.43 Å.", "At a charge of +2 it can rearrange, but the best such structure that was found misses being stable by 0.06 eV where it comes nearest: it has 1 B at 1.83 Å and 1 P at 2.16 Å, and one P atom has moved 1.0 Å away from it, and two P have formed a bond of 2.29 Å.", "The defect's own relaxation in HSE06 gained 0.01 eV at +2, 0.02 eV at +1, 0.01 eV at 0, 0.01 eV at −1 and 0.01 eV at −2.", "At a charge of +1 the defect can capture an electron from the conduction-band bottom, which frees 1.25 eV. Its luminescence isn't settled, since in one parabola the forces would account for under half of the relaxation within the cell (as where a bond forms or breaks, or more rarely where one k-point sets the two states' unlike orientations apart in energy). The atoms then move, by 8.2 amu^½ Å in mass-weighted distance. Any error in HSE06's gap passes into these energies. The two charges' structures weren't found in matching places and orientations, and copies that are alike in the crystal can differ in energy in this supercell at its one k-point. So the final state was relaxed again from its copy nearest the initial structure, and ended 0.11 eV higher.", "The search can miss holes that are trapped on separate anions, and the hybrid was given a further start for them only where its notes say so, on one choice of atoms. So a state with several holes may lie lower than any here, by some tenths of an eV or more, which would move or add levels on the valence band's side."], "on DD-RSH-CAM": ["Our DFT code then relaxed the perfect cell and five of the defect's structures in DD-RSH-CAM, on the same lattice. The perfect cell's atoms hardly moved. The valence-band top is the perfect cell's highest level, moved by DD-RSH-CAM's step from its k-point to the true top, and the gap of 2.0 eV is DD-RSH-CAM's by our DFT code. DD-RSH-CAM's share of exact exchange falls from 100% at short range to 11% at long range, which is the inverse of the crystal's electronic permittivity, and is half way between at 0.3 Å.", "At each structure's end our DFT code searched for a lower electronic state, with the net spin free. The atoms were held in that search, so it can miss a state that is lower only once they have moved. For the states that count it found none more than 0.03 eV lower.", "With r²SCAN, VASP also relaxed the states that are stable or nearly so in a larger supercell, of 128 atoms whose images lie 12.8 Å apart, and corrected them likewise. That changed their energies by +0.34 eV at +2, −0.20 eV at +1 and 0.00 eV at 0. In that cell they and the perfect crystal were last relaxed with four k-points in place of one, which by itself changed their energies by up to 0.19 eV. DD-RSH-CAM wasn't run in that cell, and its energies at those charges are given the same changes. A still larger cell might move a level by up to as much again, either way. Any other charge takes the change of the nearest one that was repeated.", "As the Fermi level rises through the gap, the defect's charge goes from +1 to 0. (+1/0) lies 0.73 eV above the valence-band top and 1.22 eV below the conduction-band bottom. No negative state was found to be stable in the gap.", "Counting from the valence-band top, the study from r²SCAN's energies, in HSE06's gap of 2.0 eV, has (+1/0) at 0.86 eV. That puts (+1/0) 1.10 eV below HSE06's conduction-band bottom.", "At a charge of 0, it has 1 B at 1.90 Å, and 2 B atoms have moved 0.8 to 1.0 Å off their sites, and two P have formed a bond of 2.29 Å. At a charge of +1, with one unpaired electron and 32% of the atoms' spin on one P, it has 1 B at 1.81 Å and 1 P at 2.13 Å, and one P atom has moved 1.1 Å away from it, and two P have formed a bond of 2.43 Å.", "At a charge of +2 it can rearrange, but the best such structure that was found misses being stable by 0.02 eV where it comes nearest: it has 1 B at 1.83 Å and 1 P at 2.16 Å, and one P atom has moved 1.0 Å away from it, and two P have formed a bond of 2.29 Å.", "The defect's own relaxation in DD-RSH-CAM gained 0.01 eV at +2, 0.02 eV at +1, 0.01 eV at 0, 0.01 eV at −1 and 0.01 eV at −2.", "At a charge of +1 the defect can capture an electron from the conduction-band bottom, which frees 1.22 eV. Its luminescence isn't settled, since in one parabola the forces would account for under half of the relaxation within the cell (as where a bond forms or breaks, or more rarely where one k-point sets the two states' unlike orientations apart in energy). The atoms then move, by 8.2 amu^½ Å in mass-weighted distance. Any error in DD-RSH-CAM's gap passes into these energies. The two charges' structures weren't found in matching places and orientations, and copies that are alike in the crystal can differ in energy in this supercell at its one k-point. So the final state was relaxed again from its copy nearest the initial structure, and ended 0.12 eV higher.", "The search can miss holes that are trapped on separate anions, and the hybrid was given a further start for them only where its notes say so, on one choice of atoms. So a state with several holes may lie lower than any here, by some tenths of an eV or more, which would move or add levels on the valence band's side."]}, "run_times": ["HSE06 single point, with a search for lower states, in our DFT code, 2 runs (54 to 55 atoms): 32 to 46 s each on 8 vCPUs (AMD EPYC, Intel Xeon).", "HSE06 relaxation, with a search for lower states, in our DFT code, 7 runs (54 to 55 atoms): 23 to 152 s each on 8 vCPUs (AMD EPYC, Intel Xeon).", "HSE06 band edges of the host in our DFT code (2 atoms): 7 s on 16 vCPUs (AMD EPYC).", "DD-RSH-CAM single point, with a search for lower states, in our DFT code, 2 runs (54 to 55 atoms): 44 to 90 s each on 8 vCPUs (AMD EPYC, Intel Xeon).", "DD-RSH-CAM relaxation, with a search for lower states, in our DFT code, 7 runs (54 to 55 atoms): 27 to 266 s each on 8 vCPUs (AMD EPYC, Intel Xeon).", "DD-RSH-CAM band edges of the host in our DFT code (2 atoms): 8 s on 16 vCPUs (AMD EPYC).", "HSE06 single point of a reference in our DFT code (1 atoms): 5 s on 8 vCPUs (AMD EPYC).", "r²SCAN single point, with a search for lower states, in our DFT code, 3 runs (54 to 55 atoms): 16 to 46 s each on 8 vCPUs (AMD EPYC, Intel Xeon).", "r²SCAN single point of a reference in our DFT code (1 atoms): 3 s on 8 vCPUs (AMD EPYC).", "G₀W₀ of the host in our DFT code (2 atoms): 12 s on 16 vCPUs (Intel Xeon).", "G₀W₀ of a doped supercell in our DFT code (55 atoms): 14 s on 16 vCPUs (AMD EPYC)."]}